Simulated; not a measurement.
{"formula": "Tl2UGeS4", "space_group": "P2/m", "property": "orbital make-up of the electronic states", "method": {"name": "r²SCAN+rVV10, with Löwdin's projections of the states", "program": "our DFT code", "known_error": "In our tests on 61 crystals, our DFT code and VASP agreed within 0.05 eV on a centre and 1 point on a share nine times in ten, but another choice of orbitals often changes a share by 10 to 60% of itself, and typically moves a centre by 0.1 eV, or by 0.3 for an early metal's d and 0.7 for a metal's p."}, "notes": ["Our DFT code projects the states on free atoms' orbitals, made orthogonal by Löwdin's method, and our own script averages over energy, so counts and shares are approximate.", "A shell's centre is the mean energy of the middle 80% of its filled states, over all its element's atoms, and its marks are the means around their 10% and 90% points. Its count includes its share of the bonds, so a formally empty shell has one too.", "Energies are from the valence-band top, and states are counted down to −12 eV, or −17 for Tl 6s, Tl 6p, U 6d, Ge 4s, Ge 4p and S 3p. A shell may have gaps between its marks, so its centre is a mean and needn't be a level. Weight in a distant band can pull a mark far out, and the centre too.", "In reality the 5f states of U are much changed by spin–orbit coupling and by correlation, which are left out, so their figures are only a rough guide.", "The shares of the highest filled and the lowest empty state are means over any states that are degenerate with them. Those within 0.3 eV can differ, since a flatter band nearby can outweigh that state.", "The rest of the states lies in shells that aren't named, such as most elements' outer s, or in no orbital, as between the atoms. Most metals' empty p shells aren't projected on, so their neighbours' counts and shares take in part of that weight.", "The d shell of U is wide enough to take in part of the neighbours' states, so its weight in the filled states can be too high.", "These states are calculated without spin–orbit coupling, which would split Tl 6p, and could mix or swap the make-up of the band edges.", "The remaining notes are on the crystal's structure and ground state.", "A partly filled 5f shell has several states in r²SCAN, and a calculation can end in one that is up to 0.1 eV per atom above the lowest, with another gap and another ranking of the magnetic orders.", "The ground state's moments on uranium are the spins alone, without the orbital moments that spin–orbit coupling brings. The real moments on uranium, and their order, may be quite different, or they may vanish.", "r²SCAN puts the filled 5f levels of uranium too high and the empty ones too low, so the real gap may be much wider than r²SCAN's. The ground state leaves out spin–orbit coupling, which may narrow or close its gap.", "r²SCAN+rVV10 can choose the wrong magnetic order, or give one to a crystal that really has none."], "caution": "The crystal's structure or ground state is in some doubt; see the notes after the results.", "values": {"filled_shells": {"Tl 6s": {"electrons_per_atom": 1.9, "centre_eV": -5.16, "lower_mark_eV": -6.8, "upper_mark_eV": -1.8}, "Tl 6p": {"electrons_per_atom": 0.9, "centre_eV": null, "lower_mark_eV": null, "upper_mark_eV": -2.1}, "U 6d": {"electrons_per_atom": 2.4, "centre_eV": null, "lower_mark_eV": null, "upper_mark_eV": -1.6}, "U 5f": {"electrons_per_atom": 2.9, "centre_eV": -1.03, "lower_mark_eV": -3.0, "upper_mark_eV": -0.3}, "Ge 4s": {"electrons_per_atom": 1.9, "centre_eV": -6.68, "lower_mark_eV": -10.7, "upper_mark_eV": -1.1}, "Ge 4p": {"electrons_per_atom": 1.7, "centre_eV": null, "lower_mark_eV": null, "upper_mark_eV": -2.7}, "S 3p": {"electrons_per_atom": 4.5, "centre_eV": -3.22, "lower_mark_eV": -5.6, "upper_mark_eV": -1.7}}, "shares_within_0.3_eV_of_the_valence_band_top_percent": {"U 5f": 81, "S 3p": 11, "U 6d": 4, "Tl 6p": 2, "the rest": 2}, "shares_within_0.3_eV_of_the_conduction_band_bottom_percent": {"U 5f": 74, "S 3p": 10, "Tl 6p": 9, "Ge 4p": 2, "U 6d": 1, "the rest": 3}, "shares_of_the_highest_filled_state_percent": {"U 5f": 84, "S 3p": 14, "Tl 6p": 1, "the rest": 1}, "shares_of_the_lowest_empty_state_percent": {"U 5f": 41, "Tl 6p": 29, "S 3p": 14, "Ge 4p": 10, "the rest": 6}}, "structure": {"cell": {"a": 6.888, "b": 4.029, "c": 7.647, "beta": 107.22}, "sites": [["Tl", "1a", 0, 0, 0], ["Tl", "1e", 0.5, 0.5, 0], ["U", "1f", 0, 0.5, 0.5], ["Ge", "1g", 0.5, 0, 0.5], ["S", "2m", 0.2327, 0, 0.6979], ["S", "2n", 0.2617, 0.5, 0.3053]], "relaxed_in": "r²SCAN+rVV10", "starting_structure": "a calculated one from the Alexandria database"}, "ground_state": {"method": "r²SCAN+rVV10", "program": "our DFT code", "energy_above_hull_meV_per_atom": 58, "magnetic_order": "antiferromagnetic", "kind_of_order_is_decided_in_this_method": false}, "notes_on_the_results": {"notes": ["Part of Tl 6p lies far down, among the s bands, which pull its lower mark down to −13.1 eV, and can pull its centre too, which comes out at −5.31 eV, so neither is given as a value.", "Part of U 6d lies far down, among the s bands, which pull its lower mark down to −13.3 eV, and can pull its centre too, which comes out at −5.28 eV, so neither is given as a value.", "Part of Ge 4p lies far down, among the s bands, which pull its lower mark down to −12.9 eV, and can pull its centre too, which comes out at −4.98 eV, so neither is given as a value.", "The remaining notes are on the crystal's structure and ground state.", "The magnetic order is undecided, since the lowest states are too close to rank with confidence.", "The gap depends on the order: in r²SCAN+rVV10 and on the same k-points, another state, with a net moment of 2.0 μB per formula unit, has a gap that is 0.06 eV narrower."]}, "run_times": {"this_property": ["Our DFT code, r²SCAN+rVV10 single point with density of states (16 atoms, 84 k-points, 560-point k-mesh for the density of states, spin-polarised): 70 s on 16 vCPUs (Intel Xeon)."]}}